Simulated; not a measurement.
{"formula": "BaIn2CrF8", "space_group": "P-1", "property": "refractive index and optical absorption", "method": {"name": "r²SCAN+U by independent particles, moved to HSE06's gap, without excitons, local fields, phonons or spin–orbit coupling", "program": "dft", "known_error": "We have no test on magnets, and in our tests on 54 other crystals with direct gaps over 1.2 eV, it missed the refractive index measured below the gap by 3% on average."}, "notes": ["In a magnet one shift for all transitions is crude, and those within an ion's own shell, which colour many such crystals, are missing.", "Spin–orbit coupling, which is left out, may change the gap and this spectrum.", "The onsets share the error of HSE06's gap. In our tests on 44 magnetic insulators of 3d metals, HSE06 missed the measured gap, mostly an edge of absorption, by 0.7 eV on average, and was usually too wide.", "Coordinates of k are in the reciprocal axes of the conventional cell.", "The remaining notes are on the crystal's structure and ground state.", "In our tests on five chlorides and bromides, the gap in r²SCAN with a U was up to 1.5 eV too narrow. We have tested no fluoride, whose gap may be several eV too narrow.", "r²SCAN+U can choose the wrong magnetic order, or give one to a crystal that really has none."], "caution": "The crystal's structure or ground state is in some doubt; see the notes after the results.", "values": {"refractive_index_at_long_wavelengths": 1.64, "electronic_permittivity": 2.68, "refractive_index_at_589_nm": 1.67, "refractive_index_at_589_nm_by_polarisation": {"at 29° from a": 1.63, "at 44° from b": 1.64, "nearly perpendicular to the ab plane": 1.72}, "birefringence_at_long_wavelengths": 0.08, "birefringence_at_589_nm": 0.095, "abbe_number": 31, "onset_of_direct_absorption_at_1_per_μm_eV": 4.35, "onset_above_band_gap_eV": 0.68, "onset_of_direct_absorption_at_10_per_μm_eV": 4.97, "direct_absorption_at_589_nm_per_μm": 0, "efficiency_of_an_ideal_solar_cell_0.5_μm_thick_by_direct_absorption_percent": 0.1}, "structure": {"cell": {"a": 6.334, "b": 4.317, "c": 7.589, "alpha": 80.39, "beta": 77.21, "gamma": 74.98}, "sites": [["Ba", "1a", 0, 0, 0], ["In", "2i", 0.4315, 0.4305, 0.6804], ["Cr", "1b", 0, 0, 0.5], ["F", "2i", 0.0678, 0.6041, 0.6665], ["F", "2i", 0.2221, 0.836, 0.2864], ["F", "2i", 0.3468, -0.0366, 0.7217], ["F", "2i", 0.2861, 0.4117, 0.9516]], "relaxed_in": "r²SCAN+U (U = 1 eV on Cr)", "starting_structure": "a calculated one from the Alexandria database"}, "ground_state": {"method": "r²SCAN+U", "program": "dft", "energy_above_hull_meV_per_atom": 82, "magnetic_order": "ferromagnetic", "kind_of_order_is_decided_in_this_method": false}, "notes_on_the_results": {"notes": ["Every transition is moved up by 1.06 eV, which makes the least direct gap 3.67 eV, as in HSE06. That is also its band gap.", "The transition across r²SCAN+U's least direct gap, at the zone-boundary point k = (0, 0, 0.5), is weak: its Kane energy 2|p|²/m is 0.08 eV, as a mean over polarisations. The first transition at that point whose mean Kane energy is 1 eV or more lies 1.23 eV higher.", "Direct absorption that is under 1 per μm, but can still matter in a thick piece, begins at the least direct gap of 3.67 eV.", "Some polarisation reaches 1 per μm at 4.05 eV, and at 5.24 eV all of them do, a spread of 1.19 eV. The first polarisation lies at 46° from c and the last along b, 81° apart.", "Up to 11 eV, the mean ε₂, smoothed by 0.1 eV, has peaks of 2.1 at 6.0 eV, 1.5 at 8.0 eV and 1.8 at 9.5 eV.", "The remaining notes are on the crystal's structure and ground state.", "The crystal's relaxation moved far from the starting structure.", "The magnetic order is undecided, since the lowest states are too close to rank with confidence.", "The gap depends on the order: in r²SCAN+U and on the same k-points, another state, with opposed spins and no net moment, has a gap that is 0.05 eV wider."]}, "run_times": {"this_property": ["HSE06 single point with band energies (12 atoms, 45 k-points, bands at 7 k-points, spin-polarised): 30 s on 16 vCPUs (AMD EPYC).", "r²SCAN+U single point with independent-particle optics (12 atoms, 216 k-points, 106 bands, k·p interpolation between the k-points, spin-polarised): 44 s on 16 vCPUs (AMD EPYC).", "r²SCAN+U single point with independent-particle optics (12 atoms, 216 k-points, 1 k-point for the optics, 31 empty bands, spin-polarised): 50 s on 16 vCPUs (AMD EPYC).", "Together these used 33 vCPU-minutes."]}}